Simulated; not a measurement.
{"formula": "CdSe", "space_group": "P6_3mc", "property": "relaxed structure and ground state", "method": {"name": "OFR2", "program": "VASP 6.6.1", "in_general": "The crystal is relaxed with density functional theory in VASP, a plane-wave PAW code, using OFR2, a meta-GGA functional that takes the density's Laplacian in place of the orbitals' kinetic energy, with spin. DFT starts from a learned potential's guess (PET-MAD or PET-OMat) where that lies near the starting structure, and from the starting structure too where the guess goes far. A few collinear magnetic orders are tried wherever a moment survives, and the relaxation keeps the starting symmetry unless such an order lowers it. All this is at 0 K, for perfectly ordered crystals, without zero-point energy, spin–orbit coupling, a Hubbard U or long-range dispersion forces. VASP gives the energies, forces and stresses, and our own optimiser moves the atoms and the cell, with the stress corrected for the finite cutoff. In our tests 14 of 17 magnets with up to four atoms gave a result, for 4 to 38 core-hours each, and most larger ones hadn't after three hours on 16 CPUs. Its stress missed its energy's slope by enough to move the volumes of elemental H, Mn and Fe by 4 to 5%, and its forces on Zr were noisy by up to 0.08 eV/Å. Two elements that it doesn't take here converged in it to energies that seem too low by over 0.1 eV per atom, and a compound could do the same.", "caveats": ["In our tests this functional took one or more elements, which it isn't run on, to energies that seem too low by over 0.1 eV per atom. A compound could do the same."]}, "structure": {"cell": {"a": 4.302, "c": 7.018}, "sites": [["Cd", "2b", "1/3", "2/3", 0], ["Se", "2b", "1/3", "2/3", 0.3757]], "relaxed_in": "OFR2", "starting_structure": "a measured one from the Crystallography Open Database", "before_relaxation": {"space_group": "P6_3mc", "cell": {"a": 4.299, "c": 7.01}, "sites": [["Cd", "2b", "1/3", "2/3", 0], ["Se", "2b", "1/3", "2/3", 0.3768]]}}, "values": {"volume_Å3_per_atom": 28.12, "density_g_per_cm3": 5.65, "formation_energy_eV_per_atom": -0.665, "band_gap_eV": 0.8, "least_direct_gap_eV": 0.8, "magnetic_order": "none"}, "measured": ["Measured at an unlisted temperature: a = 4.299 Å and c = 7.010 Å (Freeman et al., Acta Crystallographica A, 1977; COD 9016056). The relaxed volume is 0.2% larger. In the measured cell, the relaxed fractional coordinates put every atom within 0.01 Å of its measured place."], "notes_on_the_results": {"notes": ["Relaxed CdSe: space group P6_3mc, 4 atoms in the primitive cell, 28.12 Å³ per atom, 5.65 g/cm³", "Neighbours: Cd has 4 Se (3 at 2.63 and 1 at 2.64 Å) [CdSe₄ tetrahedron]. Se has 4 Cd (3 at 2.63 and 1 at 2.64 Å).", "Formation energy: −0.665 eV per atom, from hcp Cd (space group P6_3/mmc) and trigonal Se (space group P3_121).", "Magnetism: no moments survive from a start with parallel spins.", "Band gap (OFR2): 0.80 eV, direct, at Γ."]}, "run_times": {"this_calculation": ["VASP, OFR2 single point, 3 runs (4 atoms): from 50 s (75 k-points, spin-polarised, light settings) to 73 s (288 k-points) on 4 vCPUs (AMD EPYC), summing to 2.9 min.", "The learned potential PET-OMat, finite-difference Hessian to precondition DFT's relaxation (4 atoms): 16 s on 4 vCPUs (AMD EPYC).", "VASP, OFR2 relaxation (4 atoms, 108 k-points, 3 steps): 2.0 min on 4 vCPUs (AMD EPYC).", "VASP, OFR2 single point with band energies (4 atoms, 245 k-points, bands at 115 k-points): 2.4 min on 4 vCPUs (AMD EPYC).", "Together these used 30 vCPU-minutes."]}}